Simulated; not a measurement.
{"formula": "Na3WF7", "space_group": "Cm", "property": "magnetic ground state among collinear orders", "method": {"name": "r²SCAN+U (U = 3 eV on W)", "program": "dft", "known_error": "On oxides and halides with a U in our tests, it told rightly whether a magnet has a net moment or is an antiferromagnet in 158 of 184, missed measured ordered moments by 0.3 μB on average, and gave an order to 10 of 11 that really have none. Its competing phases and elements may have used any of our builds. Put on one zero, their energies agreed within 0.13 meV per atom in nine of ten, but about one magnetic run in fifty ended in another state."}, "notes": ["The moments are spins alone, and a site's is that within a sphere whose radius is about 0.4 of its atom's shortest bond. That holds only a third to three quarters of a 4d or 5d ion's spin.", "The values with spin–orbit coupling rest on a further run, with no atom moved and the spins started along c. All the others leave it out.", "The gap in r²SCAN+U may be too narrow, but a U on Mo or W can also open a gap in a crystal that is really a metal.", "The magnetic orders were compared without spin–orbit coupling, which is strong on W, and can change which is lowest."], "caution": "Some of these results are doubtful; see the notes after them.", "values": {"magnetic_order": "ferromagnetic", "kind_of_order_is_decided_in_this_method": false, "net_moment_μB_per_formula_unit": 2.0, "magnetisation_T": 0.16, "site_moments_μB": {"W": 0.98}, "with_spin_orbit": {"sizes_of_spin_moments_μB": {"W": 0.96}, "net_spin_moment_μB_per_formula_unit": 1.97}, "without_it_on_the_same_k_points": {"sizes_of_spin_moments_μB": {"W": 0.98}, "net_spin_moment_μB_per_formula_unit": 2.0}, "list_of_orders": [{"order": "parallel spins", "energy_meV_per_magnetic_atom": 0}, {"order": "spins opposed in none of the W–W pairs at 5.40 Å and all at 6.09 Å", "energy_meV_per_magnetic_atom": 0.0}, {"order": "spins opposed in half of the W–W pairs at 5.40 Å and all at 6.09 Å", "energy_meV_per_magnetic_atom": 0.1}, {"order": "spins opposed in half of the W–W pairs at 5.40 Å and none at 6.09 Å", "energy_meV_per_magnetic_atom": 0.1}, {"order": "spins opposed in all of the W–W pairs at 5.40 Å and all at 6.09 Å", "energy_meV_per_magnetic_atom": 0.1}]}, "structure": {"cell": {"a": 7.501, "b": 7.772, "c": 6.09, "beta": 124.03}, "sites": [["Na", "2a", 0, 0, 0], ["Na", "4b", 0.0264, 0.2718, 0.5683], ["W", "2a", 0.4753, 0, 0.0315], ["F", "2a", 0.1485, 0, 0.7601], ["F", "2a", 0.3575, 0, 0.2674], ["F", "2a", 0.6585, 0, 0.8812], ["F", "4b", 0.1766, 0.3318, 0.3098], ["F", "4b", 0.3952, 0.2304, 0.8357]], "relaxed_in": "r²SCAN+U (U = 3 eV on W)", "starting_structure": "a calculated one from the Alexandria database"}, "ground_state": {"method": "r²SCAN+U", "program": "dft", "energy_above_hull_meV_per_atom": 0}, "notes_on_the_results": {"notes": ["By their coarse meshes of k-points, the list's energies can be several meV off.", "The lowest orders that were compared lie within 1 meV per magnetic atom of each other, so in this method the crystal would order only below about 10 K, if at all, unless other pairs of spins couple more strongly.", "The magnetic order is undecided, since the lowest states are too close to rank with confidence. One of them has opposed spins and no net moment, and the values are for another.", "This is the lowest state found from seven collinear starts. The list's distances and energies, per W, are from rougher runs with fewer k-points, on the structure relaxed from parallel spins. With the full k-points, and relaxed only where that promised a gain, the best other state lies within 0.1 meV per W of it. The gap depends on the order: in r²SCAN+U and on the same k-points, another state, with opposed spins and no net moment, has a gap that is 0.05 eV wider. The list leaves out further states, from +0.1 up.", "The electrons with a U may settle in several states, and this is the lowest that a search found in this cell."]}}